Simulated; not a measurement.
{"material": "Pt₂Si on GaN(10-10)", "family": "contacts to nitride semiconductors", "design": {"semiconductor": "GaN", "face": "(10-10)", "contact": "Pt2Si"}, "name": "Pt₂Si on GaN(10-10)", "semiconductor": "GaN", "semiconductor_face": "(10-10)", "contact": "Pt2Si", "contact_structure": "ThH₂ type", "contact_space_group": "I4/mmm", "spin": "none, so any magnetic order is left out", "terminating_element": null, "segregated_element": null, "method": "Periodic cells of alternating semiconductor and contact, each with two interfaces and its own orientation of the contact, which takes the strain. The learned potential PET-MAD chose each cell's endings and arrangement. Our DFT code then relaxed all but the semiconductor's middle in r²SCAN (PAW, 480 eV). A barrier joins r²SCAN's Fermi level to the bulk's HSE06 band edges through the electrostatic potential in that middle, with spin–orbit coupling in the valence edge. It and the interface energy are means of the cell's two interfaces. The interface energy is against the bulk semiconductor and the strained contact, whose strain energy is the learned potential's, at the chemical potentials given, and against the pure element for any added atoms. A relaxation has settled once its forces are under 0.12 eV/Å and the next step promises under 0.03 eV, or once they are under 0.35 eV/Å and two steps have gained under 0.03 eV.", "check_against_measurements": {"summary": "This method failed its comparison with measurements on such contacts. Against published electron barriers of 13 contacts on GaN and AlN, it was 1.16 eV off (root mean square), though studies of n-type and p-type layers differ by more than that among themselves. Within one study, the difference between two contacts was 1.00 eV off, which is worse than the 0.42 eV of predicting none. AlGaN₂, BN, most compounds and interface energies are unchecked. That comparison came before the search was made to favour stoichiometric faces, and a rerun of most of its cases was still worse than predicting none. The calculated gaps of GaN and AlN are 3.15 and 5.61 eV, against a measured 3.43 (Liu et al., MRS Proceedings) and 6.02 (Physical Review B 82, 075208, 2010). So these values are this method's, and aren't known to be a real contact's.", "properties": {}}, "notes": ["every interface is clean and at 0 K; the search lets the outer 3 to 4 Å of each crystal mix, which for a reactive metal can take up most or all of the contact, as that may be only 11 Å thick", "the search is short and can miss the lowest arrangement, and the barriers have no image lowering or band bending", "the k-mesh is shifted to leave out the zone's centre, so states at a band's very edge aren't sampled; a negative barrier means that the Fermi level lies in the band, and its size is rough", "VASP supplied the band edges' small steps from the k-mesh to the true extrema, and the spin–orbit shift"], "caution": "Some of these results are doubtful; see the notes after them.", "electron_barrier_eV": 0.63, "hole_barrier_eV": 2.52, "hse06_band_gap_eV": 3.15, "interface_energy_J_per_m2": 1.2, "values_are": "means over the cells", "cells_without_a_result": 0, "barrier_standard_error_eV": 0.19, "barrier_standard_error_is": "from the 0.27 eV by which such a contact's cells usually scatter", "chemical_potentials_against_the_elements_eV": {"Ga": -0.65, "N": -0.65, "Pt": -0.58, "Si": -1.16}, "cells": [{"contact_face": "(110)", "contact_strains_percent": [3.4, -3.6], "area_angstrom2": 66.2, "formula": "Ga63N64Pt31Si21", "electron_barrier_eV": 0.46, "hole_barrier_eV": 2.69, "interface_energy_J_per_m2": 1.49, "rough_electron_barriers_at_the_semiconductors_upper_and_lower_faces_from_the_field_in_its_middle_eV": [0.16, 0.77], "k_mesh": [4, 4, 1], "largest_force_eV_per_angstrom": 0.091, "relaxation_settled": true, "thickest_mixed_layer_angstrom": 0.4, "contact_atoms": 52, "contact_atoms_over_3.6_angstrom_from_the_semiconductors": 29, "structure_from_the_learned_potential": {"lattice_angstrom": [[3.188, 5.194, 0.0], [-9.565, 5.194, 0.0], [-2.746, 2.15, 34.392]], "species": ["Si", "Si", "Si", "Si", "Pt", "Pt", "Pt", "Pt", "Pt", "Pt", "Pt", "Si", "Si", "Si", "Si", "Ga", "Ga", "Ga", "N", "Ga", "N", "N", "N", "N", "N", "N", "N", "Ga", "Ga", "Ga", "Ga", "Ga", "Ga", "Ga", "Ga", "N", "N", "N", "N", "N", "N", "N", "N", "Ga", "Ga", "Ga", "Ga", "Ga", "N", "Ga", "N", "Ga", "N", "Ga", "N", "Ga", "N", "Ga", "N", "Ga", "N", "Ga", "N", "Ga", "N", "Ga", "N", "Ga", "N", "Ga", "N", "Ga", "N", "Ga", "N", "Ga", "N", "Ga", "N", "Ga", "N", "Ga", "N", "Ga", "N", "Ga", "N", "Ga", "N", "Ga", "N", "Ga", "N", "Ga", "N", "Ga", "N", "Ga", "N", "Ga", "N", "Ga", "N", "Ga", "N", "Ga", "N", "Ga", "N", "Ga", "N", "Ga", "Ga", "Ga", "Ga", "N", "N", "N", "N", "N", "N", "Ga", "N", "Ga", "N", "Ga", "Ga", "Ga", "Ga", "Ga", "N", "Ga", "N", "N", "N", "N", "N", "Si", "N", "N", "Ga", "Ga", "Ga", "Si", "Si", "Si", "Si", "Pt", "Pt", "Pt", "Pt", "Pt", "Pt", "Pt", "Pt", "Si", "Si", "Si", "Si", "Pt", "Pt", "Pt", "Pt", "Pt", "Pt", "Pt", "Pt", "Si", "Si", "Si", "Si", "Pt", "Pt", "Pt", "Pt", "Pt", "Pt", "Pt", "Pt"], "cartesian_positions_angstrom": [[-4.791, 8.982, -14.446], [0.654, 2.302, -14.345], [-0.046, 6.261, -14.331], [-3.897, 5.102, -14.276], [-5.904, 7.418, -13.104], [-3.396, 3.056, -13.046], [0.408, 4.12, -12.885], [-1.22, 1.21, -12.768], [-5.606, 4.712, -12.676], [-1.936, 5.628, -12.664], [-8.198, 5.568, -12.603], [-7.801, 7.815, -11.784], [-1.486, 3.276, -11.762], [-4.413, 8.427, -11.719], [-2.029, 7.784, -11.665], [1.606, 5.283, -10.41], [-4.866, 5.111, -10.239], [-1.638, 5.336, -10.138], [1.686, 3.189, -10.128], [-8.007, 5.302, -10.096], [-1.566, 3.328, -10.028], [-4.828, 3.086, -10.006], [-4.739, 8.497, -9.991], [0.04, 5.82, -9.283], [-3.296, 5.786, -9.225], [-0.059, 0.662, -9.224], [-6.369, 5.832, -9.199], [0.034, 2.608, -9.177], [-3.158, 2.564, -9.176], [-6.328, 7.774, -9.144], [-3.234, 7.726, -9.048], [0.017, 5.196, -7.401], [-6.397, 10.393, -7.371], [-3.215, 5.16, -7.355], [-6.379, 5.188, -7.341], [0.018, 3.242, -7.367], [-3.185, 3.212, -7.358], [-6.369, 8.435, -7.342], [-3.192, 8.427, -7.285], [-1.596, 5.816, -6.484], [-7.983, 5.836, -6.457], [1.587, 5.839, -6.452], [-4.788, 5.83, -6.436], [-1.582, 2.599, -6.432], [-7.968, 7.791, -6.424], [-1.582, 7.77, -6.413], [-4.793, 7.787, -6.39], [-1.592, 5.195, -4.606], [-1.592, 3.24, -4.608], [1.593, 5.198, -4.598], [1.594, 3.24, -4.603], [-4.783, 5.19, -4.586], [-4.779, 3.234, -4.598], [-7.974, 5.202, -4.596], [-4.786, 8.44, -4.584], [-3.188, 2.599, -3.682], [0.0, 5.836, -3.682], [0.0, 2.599, -3.682], [0.0, 0.642, -3.682], [-3.188, 7.792, -3.682], [-3.188, 5.836, -3.682], [-6.377, 7.792, -3.682], [-6.377, 5.836, -3.682], [0.0, 5.196, -1.841], [0.0, 3.239, -1.841], [0.0, 0.002, -1.841], [-6.377, 8.433, -1.841], [-3.188, 5.196, -1.841], [-3.188, 3.239, -1.841], [-6.377, 5.196, -1.841], [-3.188, 8.433, -1.841], [-1.594, 2.599, -0.92], [1.594, 5.836, -0.92], [1.594, 2.599, -0.92], [-7.971, 5.836, -0.92], [-4.783, 2.599, -0.92], [-1.594, 5.836, -0.92], [-4.783, 7.792, -0.92], [-4.783, 5.836, -0.92], [1.594, 5.196, 0.92], [1.594, 3.239, 0.92], [-7.971, 5.196, 0.92], [-4.783, 8.433, 0.92], [-1.594, 5.196, 0.92], [-1.594, 3.239, 0.92], [-4.783, 5.196, 0.92], [-4.783, 3.239, 0.92], [0.0, 2.599, 1.841], [0.0, 0.642, 1.841], [-6.377, 7.792, 1.841], [-6.377, 5.836, 1.841], [-3.188, 2.599, 1.841], [0.0, 5.836, 1.841], [-3.188, 7.792, 1.841], [-3.188, 5.836, 1.841], [0.0, 0.002, 3.682], [-6.377, 8.433, 3.682], [-6.377, 5.196, 3.682], [-3.188, 8.433, 3.682], [0.0, 5.196, 3.682], [0.0, 3.239, 3.682], [-3.188, 5.196, 3.682], [-3.188, 3.239, 3.682], [1.595, 2.596, 4.589], [-7.97, 5.833, 4.611], [-4.784, 7.794, 4.602], [-4.785, 5.837, 4.613], [-1.59, 2.6, 4.579], [1.594, 5.84, 4.596], [-4.784, 2.605, 4.588], [-1.594, 5.843, 4.599], [1.602, 5.188, 6.398], [-1.593, 5.194, 6.405], [-7.966, 5.178, 6.424], [-4.792, 5.202, 6.432], [-1.579, 3.242, 6.439], [-4.782, 3.245, 6.458], [1.592, 3.236, 6.456], [-4.794, 8.418, 6.48], [0.009, 5.837, 7.326], [-3.182, 5.843, 7.338], [-3.178, 2.6, 7.311], [-0.002, 0.642, 7.335], [0.009, 2.595, 7.352], [-6.389, 5.815, 7.389], [-3.179, 7.8, 7.376], [-6.402, 7.768, 7.385], [0.027, 5.226, 9.125], [-3.164, 5.227, 9.136], [-6.406, 10.343, 9.112], [-3.064, 3.252, 9.181], [-6.407, 5.163, 9.207], [-6.471, 8.389, 9.245], [-3.159, 8.412, 9.254], [-0.07, 3.249, 9.268], [1.606, 6.096, 9.96], [-1.546, 5.901, 10.043], [-1.598, 2.728, 10.003], [-4.766, 5.825, 10.064], [-8.049, 5.708, 10.148], [-4.804, 7.832, 10.162], [-4.73, 2.738, 10.301], [1.556, 2.618, 10.454], [-1.487, 5.315, 11.662], [1.762, 6.008, 11.739], [-8.347, 4.972, 11.755], [-4.697, 5.611, 11.811], [-1.751, 3.135, 12.318], [-4.413, 3.447, 12.652], [2.17, 3.935, 12.624], [-4.98, 7.91, 12.684], [0.569, 1.687, 12.974], [-2.89, 6.258, 13.215], [-6.56, 5.247, 13.177], [-0.001, 5.996, 13.283], [-6.808, 7.24, 14.454], [-2.873, 8.443, 14.463], [-1.065, 0.6, 14.502], [-1.918, 4.558, 14.596], [0.819, 1.345, 15.87], [-4.807, 7.812, 15.78], [-4.013, 3.879, 15.721], [0.003, 5.224, 15.925], [-1.622, 2.553, 15.79], [2.386, 3.911, 15.891], [-6.384, 5.221, 15.905], [-2.417, 6.528, 15.945], [-3.616, 1.969, 17.278], [0.372, 3.257, 17.277], [-8.372, 4.579, 17.295], [-4.404, 5.844, 17.243], [-1.617, 2.612, 18.635], [2.376, 3.916, 18.709], [-6.376, 5.23, 18.623], [-2.424, 6.476, 18.677], [-4.02, 3.886, 18.686], [-0.061, 5.152, 18.731], [0.831, 1.358, 18.78], [-4.771, 7.839, 18.74]]}, "structure_relaxed_in_r2scan": {"lattice_angstrom": [[3.188, 5.194, 0.0], [-9.565, 5.194, 0.0], [-2.944, 2.322, 34.45]], "species": ["Si", "Si", "Si", "Si", "Pt", "Pt", "Pt", "Pt", "Pt", "Pt", "Pt", "Si", "Si", "Si", "Si", "Ga", "Ga", "Ga", "N", "Ga", "N", "N", "N", "N", "N", "N", "N", "Ga", "Ga", "Ga", "Ga", "Ga", "Ga", "Ga", "Ga", "N", "N", "N", "N", "N", "N", "N", "N", "Ga", "Ga", "Ga", "Ga", "Ga", "N", "Ga", "N", "Ga", "N", "Ga", "N", "Ga", "N", "Ga", "N", "Ga", "N", "Ga", "N", "Ga", "N", "Ga", "N", "Ga", "N", "Ga", "N", "Ga", "N", "Ga", "N", "Ga", "N", "Ga", "N", "Ga", "N", "Ga", "N", "Ga", "N", "Ga", "N", "Ga", "N", "Ga", "N", "Ga", "N", "Ga", "N", "Ga", "N", "Ga", "N", "Ga", "N", "Ga", "N", "Ga", "N", "Ga", "N", "Ga", "N", "Ga", "N", "Ga", "Ga", "Ga", "Ga", "N", "N", "N", "N", "N", "N", "Ga", "N", "Ga", "N", "Ga", "Ga", "Ga", "Ga", "Ga", "N", "Ga", "N", "N", "N", "N", "N", "Si", "N", "N", "Ga", "Ga", "Ga", "Si", "Si", "Si", "Si", "Pt", "Pt", "Pt", "Pt", "Pt", "Pt", "Pt", "Pt", "Si", "Si", "Si", "Si", "Pt", "Pt", "Pt", "Pt", "Pt", "Pt", "Pt", "Pt", "Si", "Si", "Si", "Si", "Pt", "Pt", "Pt", "Pt", "Pt", "Pt", "Pt", "Pt"], "cartesian_positions_angstrom": [[-4.567, 8.96, -14.316], [0.935, 2.283, -14.362], [0.1, 6.228, -14.325], [-3.785, 5.089, -14.271], [-5.953, 7.478, -13.124], [-3.407, 3.027, -13.028], [0.344, 4.031, -12.949], [-1.224, 1.131, -12.675], [-5.532, 4.766, -12.71], [-1.886, 5.671, -12.697], [-8.151, 5.568, -12.554], [-7.829, 7.809, -11.78], [-1.496, 3.228, -11.759], [-4.444, 8.399, -11.69], [-2.107, 7.845, -11.664], [1.629, 5.301, -10.373], [-4.875, 5.158, -10.281], [-1.643, 5.361, -10.173], [1.673, 3.231, -10.119], [-8.016, 5.316, -10.098], [-1.577, 3.344, -10.024], [-4.853, 3.135, -9.985], [-4.763, 8.52, -9.942], [0.029, 5.843, -9.277], [-3.293, 5.808, -9.224], [-0.054, 0.692, -9.178], [-6.377, 5.852, -9.184], [0.028, 2.631, -9.18], [-3.184, 2.589, -9.197], [-6.344, 7.787, -9.14], [-3.242, 7.749, -9.044], [0.011, 5.213, -7.417], [-6.397, 10.405, -7.367], [-3.219, 5.172, -7.382], [-6.382, 5.198, -7.357], [0.014, 3.261, -7.352], [-3.19, 3.224, -7.351], [-6.379, 8.447, -7.318], [-3.198, 8.439, -7.26], [-1.602, 5.824, -6.476], [-7.982, 5.843, -6.438], [1.58, 5.848, -6.44], [-4.79, 5.835, -6.428], [-1.588, 2.608, -6.443], [-7.974, 7.797, -6.426], [-1.586, 7.779, -6.42], [-4.799, 7.791, -6.394], [-1.593, 5.197, -4.619], [-1.593, 3.242, -4.598], [1.591, 5.2, -4.608], [1.593, 3.243, -4.588], [-4.783, 5.19, -4.598], [-4.778, 3.235, -4.585], [-7.973, 5.201, -4.604], [-4.786, 8.44, -4.57], [-3.188, 2.599, -3.682], [0.0, 5.836, -3.682], [0.0, 2.599, -3.682], [0.0, 0.642, -3.682], [-3.188, 7.792, -3.682], [-3.188, 5.836, -3.682], [-6.377, 7.792, -3.682], [-6.377, 5.836, -3.682], [0.0, 5.196, -1.841], [0.0, 3.239, -1.841], [0.0, 0.002, -1.841], [-6.377, 8.433, -1.841], [-3.188, 5.196, -1.841], [-3.188, 3.239, -1.841], [-6.377, 5.196, -1.841], [-3.188, 8.433, -1.841], [-1.594, 2.599, -0.92], [1.594, 5.836, -0.92], [1.594, 2.599, -0.92], [-7.971, 5.836, -0.92], [-4.783, 2.599, -0.92], [-1.594, 5.836, -0.92], [-4.783, 7.792, -0.92], [-4.783, 5.836, -0.92], [1.594, 5.196, 0.92], [1.594, 3.239, 0.92], [-7.971, 5.196, 0.92], [-4.783, 8.433, 0.92], [-1.594, 5.196, 0.92], [-1.594, 3.239, 0.92], [-4.783, 5.196, 0.92], [-4.783, 3.239, 0.92], [0.0, 2.599, 1.841], [0.0, 0.642, 1.841], [-6.377, 7.792, 1.841], [-6.377, 5.836, 1.841], [-3.188, 2.599, 1.841], [0.0, 5.836, 1.841], [-3.188, 7.792, 1.841], [-3.188, 5.836, 1.841], [0.0, 0.002, 3.682], [-6.377, 8.433, 3.682], [-6.377, 5.196, 3.682], [-3.188, 8.433, 3.682], [0.0, 5.196, 3.682], [0.0, 3.239, 3.682], [-3.188, 5.196, 3.682], [-3.188, 3.239, 3.682], [1.595, 2.588, 4.596], [-7.968, 5.826, 4.602], [-4.78, 7.787, 4.609], [-4.784, 5.83, 4.607], [-1.591, 2.594, 4.584], [1.594, 5.833, 4.584], [-4.786, 2.6, 4.598], [-1.595, 5.837, 4.591], [1.604, 5.171, 6.401], [-1.599, 5.178, 6.412], [-7.956, 5.163, 6.433], [-4.789, 5.186, 6.445], [-1.583, 3.224, 6.421], [-4.784, 3.228, 6.448], [1.596, 3.219, 6.442], [-4.777, 8.403, 6.462], [0.007, 5.814, 7.306], [-3.182, 5.825, 7.342], [-3.182, 2.579, 7.316], [0.005, 0.623, 7.31], [0.007, 2.571, 7.345], [-6.38, 5.793, 7.387], [-3.176, 7.785, 7.407], [-6.384, 7.747, 7.381], [0.025, 5.19, 9.121], [-3.17, 5.197, 9.158], [-6.396, 10.319, 9.112], [-3.078, 3.221, 9.152], [-6.389, 5.152, 9.245], [-6.439, 8.375, 9.198], [-3.14, 8.4, 9.263], [-0.09, 3.213, 9.22], [1.608, 6.051, 9.92], [-1.542, 5.846, 10.04], [-1.613, 2.663, 9.976], [-4.754, 5.833, 10.088], [-8.046, 5.71, 10.127], [-4.797, 7.847, 10.205], [-4.72, 2.681, 10.341], [1.549, 2.579, 10.382], [-1.481, 5.165, 11.653], [1.778, 5.851, 11.739], [-8.391, 5.011, 11.784], [-4.668, 5.65, 11.863], [-1.894, 2.966, 12.221], [-4.47, 3.501, 12.661], [2.306, 3.741, 12.4], [-4.806, 7.93, 12.751], [0.514, 1.723, 12.978], [-2.759, 6.273, 13.182], [-6.585, 5.393, 13.192], [0.02, 5.793, 13.285], [-6.881, 7.438, 14.419], [-2.917, 8.571, 14.486], [-1.097, 0.824, 14.53], [-1.957, 4.678, 14.729], [0.816, 1.524, 15.911], [-4.862, 7.952, 15.808], [-4.053, 4.003, 15.807], [0.018, 5.422, 15.959], [-1.624, 2.726, 15.946], [2.372, 4.105, 15.913], [-6.413, 5.366, 15.934], [-2.449, 6.684, 15.959], [-3.635, 2.135, 17.361], [0.371, 3.391, 17.343], [-8.402, 4.708, 17.32], [-4.422, 5.973, 17.294], [-1.643, 2.71, 18.77], [2.353, 4.084, 18.802], [-6.386, 5.379, 18.673], [-2.443, 6.63, 18.706], [-4.032, 4.024, 18.812], [-0.081, 5.286, 18.728], [0.808, 1.472, 18.827], [-4.816, 7.966, 18.772]]}}, {"contact_face": "(110)", "contact_strains_percent": [7.0, -6.9], "area_angstrom2": 33.1, "formula": "Ga30N32Pt16Si10", "electron_barrier_eV": 0.8, "hole_barrier_eV": 2.35, "interface_energy_J_per_m2": 0.91, "k_mesh": [6, 4, 1], "largest_force_eV_per_angstrom": 0.079, "relaxation_settled": true, "thickest_mixed_layer_angstrom": 0.1, "contact_atoms": 26, "contact_atoms_over_3.6_angstrom_from_the_semiconductors": 14, "structure_from_the_learned_potential": {"lattice_angstrom": [[0.0, 5.194, 0.0], [-6.377, 0.0, 0.0], [-2.672, 0.012, 33.458]], "species": ["Si", "Si", "Pt", "Pt", "Pt", "Pt", "Si", "Ga", "Si", "N", "N", "N", "N", "Ga", "Ga", "Ga", "Ga", "N", "N", "N", "N", "Ga", "Ga", "Ga", "N", "Ga", "N", "Ga", "N", "Ga", "N", "Ga", "N", "Ga", "N", "Ga", "N", "Ga", "N", "Ga", "N", "Ga", "N", "Ga", "N", "Ga", "N", "Ga", "N", "Ga", "N", "Ga", "N", "Ga", "N", "Ga", "Ga", "N", "N", "N", "N", "Ga", "Ga", "Ga", "Ga", "N", "N", "N", "N", "Si", "Ga", "Si", "Pt", "Pt", "Pt", "Pt", "Si", "Si", "Pt", "Pt", "Pt", "Pt", "Si", "Si", "Pt", "Pt", "Pt", "Pt"], "cartesian_positions_angstrom": [[-0.271, 4.141, -14.207], [-3.383, 1.541, -13.726], [-3.46, 3.851, -13.182], [-5.231, 0.635, -12.498], [-1.61, 0.544, -12.399], [-0.85, 3.149, -12.229], [-4.98, 2.867, -11.753], [-4.796, 0.081, -10.175], [-1.59, 5.202, -10.098], [-4.776, 3.241, -10.044], [-1.575, 3.45, -9.957], [-3.082, 0.635, -9.258], [-0.13, 0.637, -9.211], [-3.132, 2.627, -9.211], [-0.042, 2.621, -9.151], [-3.176, 5.18, -7.356], [-0.022, 5.181, -7.338], [-3.189, 3.224, -7.359], [-6.37, 3.229, -7.323], [-4.782, 0.634, -6.476], [-1.603, 0.64, -6.432], [-4.774, 2.593, -6.426], [-1.598, 2.595, -6.418], [-4.781, 0.0, -4.6], [-4.78, 3.237, -4.603], [-1.596, -0.001, -4.583], [-1.596, 3.24, -4.597], [0.0, 2.599, -3.682], [0.0, 0.642, -3.682], [-3.188, 2.599, -3.682], [-3.188, 0.642, -3.682], [-3.188, 0.002, -1.841], [-3.188, 3.239, -1.841], [0.0, 0.002, -1.841], [0.0, 3.239, -1.841], [-4.783, 2.599, -0.92], [-4.783, 0.642, -0.92], [-1.594, 2.599, -0.92], [-1.594, 0.642, -0.92], [-1.594, 0.002, 0.92], [-1.594, 3.239, 0.92], [-4.783, 0.002, 0.92], [-4.783, 3.239, 0.92], [-3.188, 2.599, 1.841], [-3.188, 0.642, 1.841], [0.0, 2.599, 1.841], [0.0, 0.642, 1.841], [0.0, 0.002, 3.682], [0.0, 3.239, 3.682], [-3.188, 0.002, 3.682], [-3.188, 3.239, 3.682], [-1.595, 2.599, 4.6], [-1.597, 0.642, 4.603], [-4.78, 2.598, 4.583], [-4.782, 0.645, 4.596], [-4.778, 5.198, 6.417], [-1.602, 5.196, 6.427], [-4.774, 3.244, 6.431], [-1.595, 3.238, 6.476], [-0.007, 0.64, 7.323], [-3.188, 0.636, 7.358], [-6.354, 2.593, 7.338], [-3.201, 2.592, 7.356], [-6.333, 5.231, 9.152], [-3.244, 5.236, 9.21], [-6.246, 3.246, 9.211], [-3.294, 3.244, 9.259], [-4.8, 0.866, 9.96], [-1.601, 0.657, 10.043], [-4.786, 2.619, 10.098], [-1.579, 2.693, 10.175], [-1.392, 0.287, 11.751], [-5.52, 0.569, 12.218], [-4.762, 3.154, 12.399], [-1.141, 3.248, 12.498], [-2.909, 1.268, 13.188], [-2.986, 4.147, 13.73], [-6.092, 1.538, 14.21], [-1.382, 2.87, 15.283], [-4.395, 0.261, 15.388], [-1.452, 0.26, 15.378], [-4.402, 2.87, 15.282], [-2.915, 1.59, 16.879], [-6.12, 4.184, 16.582], [-1.278, 0.282, 18.177], [-4.634, 2.86, 18.078], [-1.21, 2.867, 18.084], [-4.645, 0.276, 18.182]]}, "structure_relaxed_in_r2scan": {"lattice_angstrom": [[0.0, 5.194, 0.0], [-6.377, 0.0, 0.0], [-2.577, 0.002, 33.557]], "species": ["Si", "Si", "Pt", "Pt", "Pt", "Pt", "Si", "Ga", "Si", "N", "N", "N", "N", "Ga", "Ga", "Ga", "Ga", "N", "N", "N", "N", "Ga", "Ga", "Ga", "N", "Ga", "N", "Ga", "N", "Ga", "N", "Ga", "N", "Ga", "N", "Ga", "N", "Ga", "N", "Ga", "N", "Ga", "N", "Ga", "N", "Ga", "N", "Ga", "N", "Ga", "N", "Ga", "N", "Ga", "N", "Ga", "Ga", "N", "N", "N", "N", "Ga", "Ga", "Ga", "Ga", "N", "N", "N", "N", "Si", "Ga", "Si", "Pt", "Pt", "Pt", "Pt", "Si", "Si", "Pt", "Pt", "Pt", "Pt", "Si", "Si", "Pt", "Pt", "Pt", "Pt"], "cartesian_positions_angstrom": [[-0.346, 4.006, -14.231], [-3.396, 1.561, -13.707], [-3.462, 3.862, -13.234], [-5.213, 0.637, -12.477], [-1.594, 0.621, -12.36], [-0.91, 3.23, -12.166], [-5.03, 2.901, -11.803], [-4.782, 0.091, -10.175], [-1.57, 5.232, -10.098], [-4.774, 3.263, -10.06], [-1.574, 3.49, -9.899], [-3.073, 0.657, -9.25], [-0.114, 0.659, -9.189], [-3.135, 2.644, -9.226], [-0.03, 2.641, -9.162], [-3.17, 5.188, -7.372], [-0.017, 5.191, -7.343], [-3.192, 3.235, -7.35], [-6.363, 3.24, -7.312], [-4.775, 0.639, -6.466], [-1.601, 0.644, -6.423], [-4.772, 2.598, -6.43], [-1.597, 2.601, -6.431], [-4.78, 0.0, -4.608], [-4.78, 3.239, -4.591], [-1.596, -0.001, -4.592], [-1.595, 3.239, -4.592], [0.0, 2.599, -3.682], [0.0, 0.642, -3.682], [-3.188, 2.599, -3.682], [-3.188, 0.642, -3.682], [-3.188, 0.002, -1.841], [-3.188, 3.239, -1.841], [0.0, 0.002, -1.841], [0.0, 3.239, -1.841], [-4.783, 2.599, -0.92], [-4.783, 0.642, -0.92], [-1.594, 2.599, -0.92], [-1.594, 0.642, -0.92], [-1.594, 0.002, 0.92], [-1.594, 3.239, 0.92], [-4.783, 0.002, 0.92], [-4.783, 3.239, 0.92], [-3.188, 2.599, 1.841], [-3.188, 0.642, 1.841], [0.0, 2.599, 1.841], [0.0, 0.642, 1.841], [0.0, 0.002, 3.682], [0.0, 3.239, 3.682], [-3.188, 0.002, 3.682], [-3.188, 3.239, 3.682], [-1.597, 2.597, 4.608], [-1.597, 0.642, 4.59], [-4.781, 2.596, 4.591], [-4.782, 0.642, 4.591], [-4.782, 5.198, 6.43], [-1.608, 5.195, 6.429], [-4.778, 3.242, 6.422], [-1.604, 3.236, 6.464], [-0.016, 0.643, 7.31], [-3.187, 0.638, 7.349], [-6.362, 2.594, 7.341], [-3.21, 2.591, 7.37], [-6.351, 5.238, 9.161], [-3.247, 5.24, 9.223], [-6.268, 3.256, 9.186], [-3.308, 3.253, 9.247], [-4.807, 0.893, 9.897], [-1.609, 0.666, 10.055], [-4.812, 2.634, 10.095], [-1.599, 2.688, 10.171], [-1.358, 0.304, 11.799], [-5.478, 0.631, 12.164], [-4.795, 3.217, 12.356], [-1.175, 3.235, 12.473], [-2.928, 1.265, 13.227], [-2.996, 4.159, 13.701], [-6.052, 1.412, 14.225], [-1.281, 2.882, 15.244], [-4.331, 0.265, 15.505], [-1.417, 0.265, 15.465], [-4.394, 2.879, 15.226], [-2.878, 1.656, 16.905], [-6.098, 4.254, 16.645], [-1.318, 0.286, 18.308], [-4.645, 2.862, 18.043], [-1.181, 2.862, 18.086], [-4.58, 0.283, 18.323]]}}], "notes_on_the_results": {"known_limit": "This design's search didn't favour stoichiometric faces.", "notes": ["the chemical potentials given are in the middle of the range that the two crystals allow; the search could add or remove atoms at those, as if from a reservoir, and the interface energy includes what that gained; had the two crystals been their only source, with pure elements left over, the same cells would give about 2.1 J/m², or less if those elements reacted in turn", "at electron barriers under 0.29 eV the Fermi level is inside r²SCAN's own conduction band, whose electrons may hold the barrier up", "the learned potential has this contact's own cell up to 4% from r²SCAN's, so its choice of cells, and the strain energy that the interface energy rests on, are less sure"]}, "run_times": ["structure search with the learned potential PET-MAD, 3 runs (88 to 187 atoms): 680 to 1,197 s each on 16 vCPUs (AMD EPYC).", "r²SCAN relaxation in our DFT code, 2 runs (88 to 179 atoms): 102 to 287 s each on 16 vCPUs (AMD EPYC).", "r²SCAN single point in our DFT code (179 atoms): 908 s on 16 vCPUs (AMD EPYC).", "r²SCAN single point in our DFT code (88 atoms): 73 s on 16 vCPUs (AMD EPYC)."]}